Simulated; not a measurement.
{"formula": "YCoIn4", "space_group": "Pmma", "property": "orbital make-up of the electronic states", "method": {"name": "r²SCAN, with Löwdin's projections of the states", "program": "our DFT code", "known_error": "In our tests on 61 crystals, our DFT code and VASP agreed within 0.05 eV on a centre and 1 point on a share nine times in ten, but another choice of orbitals often changes a share by 10 to 60% of itself, and typically moves a centre by 0.1 eV, or by 0.3 for an early metal's d and 0.7 for a metal's p."}, "notes": ["Our DFT code projects the states on free atoms' orbitals, made orthogonal by Löwdin's method, and our own script averages over energy, so counts and shares are approximate.", "A shell's centre is the mean energy of the middle 80% of its filled states, over all its element's atoms, and its marks are the means around their 10% and 90% points. Its count includes its share of the bonds, so a formally empty shell has one too.", "Energies are from the Fermi level, and states are counted down to −12 eV, or −17 for Y 4d, In 5s and In 5p. A shell may have gaps between its marks, so its centre is a mean and needn't be a level. Weight in a distant band can pull a mark far out, and the centre too.", "Densities of states are of both spins, and are converged to about 5%, except beside narrow peaks and in dips. Those at the Fermi level are averaged over about 0.1 eV, so beside a steep edge they take in its tail.", "The rest of the states lies in shells that aren't named, such as most elements' outer s, or in no orbital, as between the atoms. Most metals' empty p shells aren't projected on, so their neighbours' counts and shares take in part of that weight.", "The d shell of Y is wide enough to take in part of the neighbours' states, so its weight in the filled states and at the Fermi level can be too high.", "These states are calculated without spin–orbit coupling, which would split In 5p.", "The remaining notes are on the crystal's structure and ground state.", "r²SCAN puts the magnetic metals Cr, Fe and Co too low in energy beside many of their compounds, so one that has been made can seem unstable, most of all where that element is among its competing phases."], "caution": "The crystal's structure or ground state is in some doubt; see the notes after the results.", "values": {"filled_shells": {"Y 4d": {"electrons_per_atom": 2.1, "centre_eV": -2.46, "lower_mark_eV": -6.3, "upper_mark_eV": -0.6}, "Co 3d": {"electrons_per_atom": 8.0, "centre_eV": -1.84, "lower_mark_eV": -3.0, "upper_mark_eV": -0.9}, "In 5s": {"electrons_per_atom": 1.1, "centre_eV": -6.2, "lower_mark_eV": -9.5, "upper_mark_eV": -2.5}, "In 5p": {"electrons_per_atom": 2.2, "centre_eV": -3.71, "lower_mark_eV": -8.1, "upper_mark_eV": -1.1}}, "states_at_the_fermi_level_per_eV_per_atom": 0.21, "mean_states_per_eV_per_atom_in_ranges_from_the_fermi_level": {"−1.5 to 0 eV": 0.58, "−0.3 to 0 eV": 0.2, "0 to 0.3 eV": 0.49, "0 to 1.5 eV": 0.61}, "shares_at_the_fermi_level_percent": {"Co 3d": 33, "In 5p": 29, "Y 4d": 25, "In 5s": 8, "the rest": 5}, "states_at_the_fermi_level_per_eV_per_atom_of_its_element": {"Y 4d": 0.32, "Co 3d": 0.42, "In 5s": 0.025, "In 5p": 0.093}}, "structure": {"cell": {"a": 8.438, "b": 4.257, "c": 7.229}, "sites": [["Y", "2e", 0.25, 0, 0.3953], ["Co", "2e", 0.25, 0, 0.8027], ["In", "2a", 0, 0, 0], ["In", "2f", 0.25, 0.5, 0.0644], ["In", "4j", 0.0705, 0.5, 0.6829]], "relaxed_in": "r²SCAN", "starting_structure": "a calculated one from the Alexandria database"}, "ground_state": {"method": "r²SCAN", "program": "our DFT code", "energy_above_hull_meV_per_atom": 104, "magnetic_order": "antiferromagnetic"}, "notes_on_the_results": {"notes": ["Within 1.5 eV of the Fermi level the density of states, per eV and atom and averaged over about 0.1 eV, is highest (1.23) at the lower end of that range. Within 1.5 eV of the Fermi level it is lowest (0.18) at −0.05 eV.", "The remaining notes are on the crystal's structure and ground state.", "Only some starts reach its moments, and DFT often gives such a metal moments that the real one lacks, so this one's may not be real."]}, "run_times": {"this_property": ["Our DFT code, r²SCAN single point with density of states (24 atoms, 100 k-points, 576-point k-mesh for the density of states, spin-polarised): 3.0 min on 16 vCPUs (Intel Xeon)."]}}